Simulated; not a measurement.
{"formula": "Ta2Se3S6", "space_group": "P-1", "property": "relaxed structure and formation energy", "method": {"name": "r²SCAN+rVV10", "program": "dft"}, "notes": ["The values with spin–orbit coupling rest on a further run, with no atom moved. All the others leave it out.", "The hull is built from a list of measured and predicted phases of these elements, in the same method. Most of those were relaxed by a learned potential and then loosely by DFT, which in a few left the potential's cell as it was.", "In our tests the cohesive energies of 22 transition metals missed by 0.4 eV per atom on average, and a compound carries its elements' errors in proportion.", "A label such as Ta1 counts that element's sites, in the structure's order.", "The formation energy is relative to bcc Ta, trigonal Se and orthorhombic S₈.", "Our list of phases has no other structure of this formula, so none was compared."], "caution": "Some of these results are doubtful; see the notes after them.", "structure": {"cell": {"a": 6.125, "b": 6.225, "c": 16.832, "alpha": 82.53, "beta": 87.18, "gamma": 61.82}, "sites": [["Ta", "2i", 0.1948, 0.1158, 0.4989], ["Ta", "2i", 0.3036, 0.3877, 0.9969], ["Se", "2i", 0.0428, 0.4721, 0.7039], ["Se", "2i", 0.3163, 0.0681, 0.7508], ["Se", "2i", 0.3303, 0.9354, 0.2017], ["S", "2i", 0.0001, 0.611, 0.0873], ["S", "2i", 0.122, 0.8983, 0.4101], ["S", "2i", 0.1445, 0.4764, 0.5746], ["S", "2i", 0.3736, 0.6679, 0.9105], ["S", "2i", 0.3576, 0.9709, 0.0688], ["S", "2i", 0.4846, 0.2024, 0.4203]], "relaxed_in": "r²SCAN+rVV10", "before_relaxation": {"source": "a calculated one from the Alexandria database", "space_group": "P-1", "cell": {"a": 6.257, "b": 6.364, "c": 17.546, "alpha": 82.75, "beta": 88.7, "gamma": 61.5}, "sites": [["Ta", "2i", 0.1956, 0.1126, 0.4988], ["Ta", "2i", 0.3018, 0.3907, 0.9967], ["Se", "2i", 0.0293, 0.4656, 0.6965], ["Se", "2i", 0.2927, 0.0703, 0.7518], ["Se", "2i", 0.3558, 0.9424, 0.1957], ["S", "2i", 0.0071, 0.6049, 0.0835], ["S", "2i", 0.1136, 0.9002, 0.4151], ["S", "2i", 0.1347, 0.4724, 0.5728], ["S", "2i", 0.3686, 0.6676, 0.9146], ["S", "2i", 0.3797, 0.9707, 0.0675], ["S", "2i", 0.4794, 0.1924, 0.4214]]}}, "values": {"formation_energy_eV_per_atom": -0.615, "energy_above_hull_meV_per_atom": 86, "cohesive_energy_eV_per_atom": 4.55, "band_gap_eV": 0.75, "gap_is_direct": false, "least_direct_gap_eV": 0.91, "density_g_per_cm3": 4.68, "volume_Å3_per_atom": 25.49, "magnetic_order": "none", "formation_energy_with_spin_orbit_eV_per_atom": -0.613, "band_gap_with_spin_orbit_eV": 0.75, "least_direct_gap_with_spin_orbit_eV": 0.9, "dimensions_of_bonding": 3, "is_polar": false, "nearest_neighbours_Å": {"Se–S": 2.22, "Ta–S": 2.31, "Se–Se": 2.32}, "neighbours": {"Ta1 and Ta2": "6 S at 2.31 to 2.61 Å [TaS₆ octahedron, uneven bonds, angles 69 to 107°]", "Se1 and Se3": "1 S at 2.22 to 2.23 Å and 1 Se at 2.32 to 2.33 Å (S–Se–Se 100 to 106°)", "Se2": "2 Se at 2.32 and 2.33 Å (107° apart)", "S1, S2, S4 and S6": "2 Ta at 2.31 to 2.44 Å (88 to 89° apart)", "S3 and S5": "1 Se at 2.22 to 2.23 Å and 2 Ta at 2.56 to 2.61 Å"}, "shortest_distances_of_other_pairs_Å": {"Ta–Ta": 3.3}, "lowest_mixture_of_other_formulas": [{"formula": "TaS3", "space_group": "P2_1/m", "share_of_atoms": 0.727, "formation_energy_eV_per_atom": -0.964, "structure_is_from": "the Materials Project"}, {"formula": "Se", "share_of_atoms": 0.273}], "energy_above_that_mixture_meV_per_atom": 86}, "notes_on_the_results": {"notes": ["DFT reaches this structure both by itself and after a learned potential has taken the relaxation's first steps. No distortion of lower symmetry was looked for, except any that an order of spins or orbitals brings, so the crystal may be unstable against one.", "Through its 6 S, each Ta shares edges with 3 Ta. That count leaves out Se.", "No moments survive from a start with parallel spins.", "The band gap is indirect, from the zone-boundary point k = (0, 0, 0.5) to the zone-boundary point k = (0.5, 0, −0.5). The least direct gap lies at the zone-boundary point k = (0.5, 0.5, 0). Here k is in the reciprocal axes of the conventional cell.", "At its size, the gap in r²SCAN+rVV10 is typically 20 to 40% too narrow, by our tests, and can be under half the real one."], "on_the_method": {"known_error": "On compounds with a large volume per atom in our tests, it missed measured formation enthalpies by 0.06 eV per atom and volumes by 1.7% on average. Its competing phases and elements may have used any of our builds. Put on one zero, their energies agreed within 0.13 meV per atom in nine of ten, but about one magnetic run in fifty ended in another state."}}, "run_times": {"relaxation_and_ground_state": ["The learned potential PET-MAD, first guess at the structure, which DFT may not use (22 atoms): 14 s on 4 vCPUs (AMD EPYC).", "r²SCAN+rVV10 single point, 6 runs (22 atoms): from 9 s (24 k-points) to 20 s (96 k-points) on 16 vCPUs (AMD EPYC), summing to 88 s.", "r²SCAN+rVV10 relaxation, 2 runs (22 atoms): 32 s (24 k-points, 10 steps) and 38 s (40 k-points, 9 steps) on 16 vCPUs (AMD EPYC).", "r²SCAN+rVV10 single point with band energies, 2 runs (22 atoms, 50 k-points): 25 s (bands at 67 k-points) and 55 s (bands at 178 k-points) on 16 vCPUs (AMD EPYC).", "r²SCAN+rVV10+SOC single point with band energies (22 atoms, 24 k-points, bands at 13 k-points): 33 s on 16 vCPUs (AMD EPYC).", "Together these used 73 vCPU-minutes."]}}